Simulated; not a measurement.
{"title": "NH₃(g) → NH₂* + H*, at the two atoms of one dimer (bare Ge and bare Ge) on Si(001)-2×1", "sort": "dissociative adsorption", "process": "epitaxy on Si from the vapour, or its doping, pretreatment or contamination", "equation": "NH₃(g) → NH₂* + H*", "surface": "Si(001)-2×1: rows of dimers, eight to a cell. It is clean. The site is the two atoms of one dimer (Ge and Ge), which are bare. In the equation, * marks a group on the surface.", "molecules": ["ammonia"], "series": [{"series": "dissociative adsorption, as the reaction changes (crystal: Si; face: (001)-2×1; cover of the other sites: none; at the two atoms of one dimer (bare Ge and bare Ge))", "what_changes": "the reaction", "here": "NH₃(g) → NH₂* + H*"}, {"series": "dissociative adsorption, as the site's atoms change (reaction: NH₃(g) → NH₂* + H*; crystal: Si; face: (001)-2×1; cover of the other sites: none; site: the two atoms of one dimer)", "what_changes": "the site's atoms", "here": "at the two atoms of one dimer (bare Ge and bare Ge)"}, {"series": "dissociative adsorption, as the cover of the other sites changes (reaction: NH₃(g) → NH₂* + H*; crystal: Si; face: (001)-2×1; at the two atoms of one dimer (bare Ge and bare Ge))", "what_changes": "the cover of the other sites", "here": "none"}, {"series": "dissociative adsorption, as the site changes (reaction: NH₃(g) → NH₂* + H*; crystal: Si; face: (001)-2×1; cover of the other sites: none; site's atoms: Ge and Ge)", "what_changes": "the site", "here": "at the two atoms of one dimer (bare Ge and bare Ge)"}], "method": {"slab": "The slab has 7 atomic layers, and was built at the bulk's r²SCAN+rVV10 lattice constants. Its lowest two layers are held, as is the underside's ending of H. The top's reconstruction and cover were chosen, and weren't tested against others. For this record DFT relaxed all but the 64 held atoms of the slab's 144 (Ge₂Si₁₁₀H₃₂), in a periodic cell of 15.37 by 15.37 Å at 90° (2.36 nm²) that is 25 Å high.", "dft": "Plane-wave PAW DFT in our DFT code, with a cutoff of 510 eV (around which the plane waves fade out), the single k-point (0.25, 0.25), Gaussian smearing of 0.02 eV and a dipole correction. Each gas is one molecule in a box, at the same cutoff. Structures were converged on r²SCAN+rVV10's own forces, to 0.03 eV/Å unless a doubt says otherwise, by our optimiser, in which a learned potential only chooses the next point. Each energy is then a single point with a search for lower electronic states, magnetic ones included. The values in HSE06-D3(BJ), rev-vdW-DF2 and RPBE are such single points on r²SCAN+rVV10's structures, and not those methods' own minima or saddles. RPBE has no dispersion term, so can put a state that dispersion binds, as it does a large adsorbed molecule, far too high.", "search": "Paths were searched with the potential PET-MAD (PET-MAD-S 1.6, learned from r²SCAN without spin), with D3(BJ) added. From 2 choices of reacting atoms it relaxed 210 poses with the bonds half made, tried to climb from 20 of them to saddles, and drove the bonds from 20 other starts, and found 38 paths, repeats included. Some of those tries were on this slab with its other bare atoms of group IV capped by H, since the potential can let them catch the fragments. A saddle from there was only a first guess on the bare slab. 3 of the lowest paths were then tried in DFT. The record gives one that runs downhill from the gas if there is one, and otherwise the lowest, preferring those without side reactions. Each saddle has a negative curvature in DFT, and was followed down on both sides. A lower path, or another reaction altogether, may exist. Any barrier between the gas and the path's start wasn't searched for in DFT.", "zero_point_terms": "They are harmonic, from the vibrations of 10 atoms at and around the reacting bonds, with all the others held. Each is for r²SCAN+rVV10's own states, and needn't suit a method whose value is between others. ", "warnings": "The optimiser's points go through the program's interface for dynamics, which can warn of a trajectory's energy whenever the search jumps to an unrelated structure. A real change of electronic state at a given structure shows against its single point, and is then listed as a doubt."}, "known_errors": ["This sort of step missed our check against measurements. Against 3 measured activation energies of hydrides' and HCl's sticking on Si(001) and Ge(001), with zero-point terms added and the lowest of our mechanisms for each, r²SCAN+rVV10 was off by 0.33 eV on average (98% of their mean size), and too low in each. On the same structures the error was 0.26 eV (77%) in HSE06-D3(BJ), 0.21 eV (62%) in rev-vdW-DF2, 0.19 eV (57%) in RPBE. An apparent activation energy of sticking is only a rough measure of the saddle's energy from the gas.", "In 94 random steps of this kind, a second search with two to four times the tries found a path more than 0.1 eV lower, or one with no barrier, in 6, where barriers averaged 1.0 eV. Six slower ones hadn't ended, and neither search can find a mechanism that wasn't among its routes.", "On our structures, mostly of non-metals, VASP's single points repeated 133 of r²SCAN+rVV10's barriers to 0.008 eV on average (1% of their mean size), and 159 reaction energies to 0.012 eV (1%). A finer k-mesh moved such values by under 0.01 eV on average (under 1%), and by 0.17 eV at most.", "Energies are electronic ones, extrapolated to no smearing, with no zero-point, thermal or entropy terms and no spin–orbit coupling. They hold for this slab and coverage, and the slab's size wasn't varied for this case."], "doubts": ["Some of these results are doubtful; see the notes after them."], "reacting_bonds": {"site_and_mechanism": "NH₂ goes to a surface Ge atom and H to the other", "bonds_to_form": ["N145–Ge11", "H146–Ge12"], "bonds_to_break": ["N145–H146"]}, "outcome": "One saddle was found on the path.", "values": [{"quantity": "barrier", "definition": "The energy of the saddle less that of the adsorbed complex. The path itself starts 0.28 eV above the latter, and no barrier between those two was calculated.", "eV": {"r²SCAN+rVV10": 1.69, "HSE06-D3(BJ)": 1.84, "rev-vdW-DF2": 1.7, "RPBE": 1.73}, "agreement": "The slab's 3 methods with dispersion span 0.15 eV, or 9% of r²SCAN+rVV10's value.", "zero_point_term_to_add_eV": {"r²SCAN+rVV10": -0.21}}, {"quantity": "saddle's energy from the gas", "definition": "The energy of the saddle less that of the reactants apart. It's negative where the saddle lies below the gas's level.", "eV": {"r²SCAN+rVV10": 0.08, "HSE06-D3(BJ)": 0.22, "rev-vdW-DF2": 0.27, "RPBE": 0.69}, "agreement": "The slab's 3 methods with dispersion agree on the sign, and span 0.19 eV. RPBE, without dispersion, has the same sign as r²SCAN+rVV10.", "zero_point_term_to_add_eV": {"r²SCAN+rVV10": -0.07}}, {"quantity": "reverse barrier", "definition": "The energy of the saddle less that of the path's end.", "eV": {"r²SCAN+rVV10": 1.16, "HSE06-D3(BJ)": 1.22, "rev-vdW-DF2": 1.03, "RPBE": 1.1}, "agreement": "The slab's 3 methods with dispersion span 0.19 eV, or 16% of r²SCAN+rVV10's value.", "zero_point_term_to_add_eV": {"r²SCAN+rVV10": -0.04}}, {"quantity": "adsorption energy", "definition": "The energy of the adsorbed complex less that of the reactants apart. It's negative where the gas binds, before it reacts. Only places near the reacting sites were searched.", "eV": {"r²SCAN+rVV10": -1.62, "HSE06-D3(BJ)": -1.62, "rev-vdW-DF2": -1.43, "RPBE": -1.04}, "agreement": "The slab's 3 methods with dispersion agree on the sign, and span 0.19 eV, or 12% of r²SCAN+rVV10's value. RPBE, without dispersion, has the same sign as r²SCAN+rVV10.", "zero_point_term_to_add_eV": {"r²SCAN+rVV10": 0.14}}, {"quantity": "reaction energy", "definition": "The energy of the path's end less that of the reactants apart. It's negative where the step releases energy. The product is the minimum in which this path ends, and may not be the lowest.", "eV": {"r²SCAN+rVV10": -1.09, "HSE06-D3(BJ)": -1.0, "rev-vdW-DF2": -0.76, "RPBE": -0.41}, "agreement": "The slab's 3 methods with dispersion agree on the sign, and span 0.33 eV, or 30% of r²SCAN+rVV10's value. RPBE, without dispersion, has the same sign as r²SCAN+rVV10.", "zero_point_term_to_add_eV": {"r²SCAN+rVV10": -0.04}}], "rate_constants": {"about": "log₁₀ of rates in s⁻¹ over one saddle at one site, by harmonic transition-state theory. Each takes its method's energies, and r²SCAN+rVV10's quantum vibrations of the atoms that the zero-point terms cover, with those under 50 cm⁻¹ raised to that. The spread is that of the methods with dispersion. It isn't the whole error, since tunnelling, other paths, anharmonic motion and the other atoms' entropy are left out. None is given where a barrier is too low for the theory, or from a molecule that the method binds by under 3kT. They haven't been checked against measurements, and aren't rates of growth or etching.", "tables": [{"of": "From the gas over the saddle. It's for a free site and an ideal gas at 1 Torr, and holds while adsorbed molecules mostly desorb again. None is given where they would mostly fill the site.", "rates": [{"celsius": 400, "log10_per_second": {"r²SCAN+rVV10": null, "HSE06-D3(BJ)": null, "rev-vdW-DF2": 0.5, "RPBE": -2.6}}, {"celsius": 600, "log10_per_second": {"r²SCAN+rVV10": 2.1, "HSE06-D3(BJ)": 1.3, "rev-vdW-DF2": 1.0, "RPBE": -1.5}, "spread_in_decades": 1.1}, {"celsius": 800, "log10_per_second": {"r²SCAN+rVV10": 2.2, "HSE06-D3(BJ)": 1.5, "rev-vdW-DF2": 1.3, "RPBE": -0.7}, "spread_in_decades": 0.9}, {"celsius": 1000, "log10_per_second": {"r²SCAN+rVV10": 2.3, "HSE06-D3(BJ)": 1.7, "rev-vdW-DF2": 1.5, "RPBE": -0.1}, "spread_in_decades": 0.8}]}, {"of": "From the adsorbed complex over the saddle. The molecule can desorb instead, so this doesn't rank gases by how readily they react. ", "rates": [{"celsius": 400, "log10_per_second": {"r²SCAN+rVV10": 1.3, "HSE06-D3(BJ)": 0.3, "rev-vdW-DF2": 1.3, "RPBE": 1.1}, "spread_in_decades": 1.0}, {"celsius": 600, "log10_per_second": {"r²SCAN+rVV10": 4.0, "HSE06-D3(BJ)": 3.1, "rev-vdW-DF2": 3.9, "RPBE": 3.8}, "spread_in_decades": 0.9}, {"celsius": 800, "log10_per_second": {"r²SCAN+rVV10": 5.6, "HSE06-D3(BJ)": 4.9, "rev-vdW-DF2": 5.6, "RPBE": 5.5}, "spread_in_decades": 0.7}, {"celsius": 1000, "log10_per_second": {"r²SCAN+rVV10": 6.8, "HSE06-D3(BJ)": 6.2, "rev-vdW-DF2": 6.8, "RPBE": 6.6}, "spread_in_decades": 0.6}]}, {"of": "Backwards from the path's end over the saddle.", "rates": [{"celsius": 400, "log10_per_second": {"r²SCAN+rVV10": 3.7, "HSE06-D3(BJ)": 3.3, "rev-vdW-DF2": 4.7, "RPBE": 4.2}, "spread_in_decades": 1.4}, {"celsius": 600, "log10_per_second": {"r²SCAN+rVV10": 5.6, "HSE06-D3(BJ)": 5.3, "rev-vdW-DF2": 6.4, "RPBE": 6.0}, "spread_in_decades": 1.1}, {"celsius": 800, "log10_per_second": {"r²SCAN+rVV10": 6.9, "HSE06-D3(BJ)": 6.6, "rev-vdW-DF2": 7.5, "RPBE": 7.1}, "spread_in_decades": 0.9}, {"celsius": 1000, "log10_per_second": {"r²SCAN+rVV10": 7.7, "HSE06-D3(BJ)": 7.5, "rev-vdW-DF2": 8.2, "RPBE": 7.9}, "spread_in_decades": 0.7}]}]}, "notes": ["HSE06-D3(BJ)'s values are less sure, since the program warned of the surface before the step, the saddle, the path's end and the adsorbed complex (dispersion reference change)."], "states": {"about": "All of these are r²SCAN+rVV10's, unless a key names another method. An atom's number is its place in the cell, and a bonded neighbour is any atom within about 1.3 times the sum of the covalent radii, which at a saddle can be a mere contact. Energies count from the surface before the step, with any arriving gas far away. An imaginary wavenumber is from DFT's curvature along a direction that the optimiser's model gave, so its size is a lower limit. Stiff vibrations are the harmonic ones above 1300 cm⁻¹, of the atoms around the reacting bonds alone. Bader's charges are left out where their basins were doubtful, and on a slab with covalent bonds between like atoms, where their signs can mislead. Löwdin's are on another scale, and are too positive by the electrons that their orbitals miss, as their mean shows. A slab's gap and edges are those of the whole thin slab at its k-points, surface states and underside included, so they aren't the material's own. Those points omit Γ, so they can overstate even the slab's gap, and serve only to compare states. Where a molecule has no bound empty level, its LUMO is a state of its box. The dipole is the whole cell's, and is positive where its positive end is on top.", "in_order": [{"state": "the surface before the step", "is": "a minimum", "bonded_neighbours_Å": {"Ge11": "Si23 2.38, Si27 2.38, Ge12 2.52", "Ge12": "Si28 2.47, Si24 2.47, Ge11 2.52"}, "loewdin_charges_e": {"Ge11": 0.19, "Ge12": -0.13, "mean of all atoms": 0.04}, "gap_eV": {"r²SCAN+rVV10": 0.61, "HSE06-D3(BJ)": 0.98}, "band_edges_from_the_vacuum_eV": {"r²SCAN+rVV10": {"highest_filled": -5.32, "lowest_empty": -4.72}, "HSE06-D3(BJ)": {"highest_filled": -5.48, "lowest_empty": -4.5}}, "dipole_e_Å": -0.29}, {"state": "the arriving gas", "is": "a molecule of NH₃", "lengths_Å": {"N145–H146": 1.01}, "stiff_vibrations_per_cm": [1670, 1671, 3473, 3592, 3595], "bonded_neighbours_Å": {"N145": "H146 1.01, H147 1.01, H148 1.01", "H146": "N145 1.01"}, "loewdin_charges_e": {"N145": -0.82, "H146": 0.33, "mean of all atoms": 0.04}, "homo_lumo_gap_eV": {"r²SCAN+rVV10": 6.23, "HSE06-D3(BJ)": 6.76}}, {"state": "the adsorbed complex", "is": "a minimum off the path, the lowest that was found with the gas whole, which may lie at another site", "energy_eV": -1.62, "lengths_Å": {"N145–H146": 1.02, "N145–Si16": 1.95, "H146–Si16": 2.49}, "stiff_vibrations_per_cm": [1318, 1621, 1635, 3375, 3473, 3496], "bonded_neighbours_Å": {"Si16": "N145 1.95, Si28 2.35, Si32 2.35, Si15 2.41", "N145": "H148 1.02, H146 1.02, H147 1.02, Si16 1.95", "H146": "N145 1.02"}, "loewdin_charges_e": {"Si16": 0.34, "N145": -0.62, "H146": 0.37, "mean of all atoms": 0.04}, "gap_eV": {"r²SCAN+rVV10": 0.61, "HSE06-D3(BJ)": 0.98}, "dipole_e_Å": 0.26, "other_bonds_since_the_reactants": "Si16–N145 formed"}, {"state": "the path's start", "is": "a minimum", "energy_eV": -1.34, "lengths_Å": {"N145–Ge11": 2.11, "H146–Ge12": 3.34, "N145–H146": 1.02}}, {"state": "the saddle", "is": "a saddle", "energy_eV": 0.08, "lengths_Å": {"N145–Ge11": 1.95, "H146–Ge12": 1.73, "N145–H146": 1.57}, "angles_deg": {"H146–N145–Ge11": 85, "N145–H146–Ge12": 127}, "imaginary_wavenumber_per_cm": 1188, "stiff_vibrations_per_cm": [1528, 3454, 3564], "bonded_neighbours_Å": {"Ge11": "N145 1.95, Si27 2.38, Si23 2.38, Ge12 2.49", "Ge12": "H146 1.73, Si24 2.40, Si28 2.40, Ge11 2.49", "N145": "H148 1.02, H147 1.02, Ge11 1.95", "H146": "Ge12 1.73"}, "loewdin_charges_e": {"Ge11": 0.29, "Ge12": -0.13, "N145": -0.72, "H146": 0.14, "mean of all atoms": 0.04}, "gap_eV": {"r²SCAN+rVV10": 0.64, "HSE06-D3(BJ)": 1.02}, "dipole_e_Å": -0.02}, {"state": "the path's end", "is": "a minimum", "energy_eV": -1.09, "lengths_Å": {"N145–Ge11": 1.85, "H146–Ge12": 1.53, "N145–H146": 3.75}, "stiff_vibrations_per_cm": [1549, 2074, 3499, 3599], "bonded_neighbours_Å": {"Ge11": "N145 1.85, Si27 2.40, Si23 2.40, Ge12 2.51", "Ge12": "H146 1.53, Si28 2.40, Si24 2.40, Ge11 2.51", "N145": "H148 1.01, H147 1.01, Ge11 1.85", "H146": "Ge12 1.53"}, "loewdin_charges_e": {"Ge11": 0.39, "Ge12": 0.05, "N145": -0.8, "H146": 0.0, "mean of all atoms": 0.04}, "gap_eV": {"r²SCAN+rVV10": 0.65, "HSE06-D3(BJ)": 1.03}, "dipole_e_Å": -0.25}]}, "structures": {"about": "Positions in Å of the reacting groups and the atoms that hold them, with the vacuum along +z. The slab is periodic in its plane, so two bonded atoms may be printed a cell apart. The minima and saddles are r²SCAN+rVV10's.", "the path's start": "Ge11 8.50 7.69 14.82; Ge12 10.98 7.69 15.42; Si23 7.80 5.65 13.76; Si24 11.43 5.88 13.81; Si27 7.80 9.72 13.76; Si28 11.43 9.50 13.81; N145 7.59 7.69 16.71; H146 8.31 7.68 17.43; H147 7.00 6.87 16.83; H148 7.01 8.52 16.84", "the saddle": "Ge11 8.36 7.69 14.85; Ge12 10.83 7.69 15.13; Si23 7.78 5.64 13.79; Si24 11.45 5.80 13.78; Si27 7.78 9.74 13.79; Si28 11.45 9.58 13.78; N145 8.41 7.69 16.80; H146 9.97 7.69 16.62; H147 8.01 6.86 17.24; H148 8.01 8.52 17.24", "the path's end": "Ge11 8.25 7.69 15.02; Ge12 10.76 7.69 15.07; Si23 7.80 5.68 13.79; Si24 11.43 5.79 13.77; Si27 7.80 9.70 13.79; Si28 11.43 9.58 13.77; N145 7.63 7.69 16.76; H146 11.38 7.69 16.47; H147 7.09 6.86 16.99; H148 7.09 8.51 16.99"}, "notes_on_the_results": {"doubts": ["In the adsorbed complex the molecule is bonded to Si16, outside the named site. So a value that counts from or to that complex isn't this site's own."]}, "run_times": ["relaxations with the learned potential PET-MAD and D3(BJ) (144 atoms): 112 s on 8 vCPUs (AMD EPYC).", "r²SCAN+rVV10 relaxation in our DFT code, with the learned potential PET-MAD choosing the steps, 7 runs (144 to 148 atoms): 55 to 243 s each on 16 vCPUs (AMD EPYC, Intel Xeon).", "r²SCAN+rVV10 single point in our DFT code, with a search for lower electronic states, 10 runs (144 to 148 atoms): 121 to 343 s each on 16 vCPUs (AMD EPYC, Intel Xeon).", "search for the step's paths with the learned potential PET-MAD and D3(BJ), 2 runs (148 to 162 atoms): 1,198 to 2,838 s each on 16 vCPUs (AMD EPYC, Intel Xeon).", "r²SCAN+rVV10 relaxation of a molecule in our DFT code, with the learned potential PET-MAD choosing the steps (4 atoms): 12 s on 8 vCPUs (AMD EPYC).", "r²SCAN+rVV10 single point of a molecule in our DFT code, with a search for lower electronic states (4 atoms): 13 s on 8 vCPUs (AMD EPYC).", "r²SCAN+rVV10 search for saddles and their ends in our DFT code, with the learned potential PET-MAD choosing the steps (148 atoms): 1,010 s on 16 vCPUs (AMD EPYC).", "rev-vdW-DF2 single point of a molecule in our DFT code, with a search for lower electronic states (4 atoms): 10 s on 8 vCPUs (AMD EPYC).", "RPBE single point of a molecule in our DFT code, with a search for lower electronic states (4 atoms): 6 s on 8 vCPUs (AMD EPYC).", "HSE06-D3(BJ) single point of a molecule in our DFT code, with a search for lower electronic states (4 atoms): 11 s on 8 vCPUs (AMD EPYC).", "rev-vdW-DF2 single point in our DFT code, with a search for lower electronic states (144 atoms): 125 s on 16 vCPUs (Intel Xeon).", "RPBE single point in our DFT code, with a search for lower electronic states (144 atoms): 60 s on 16 vCPUs (AMD EPYC).", "HSE06-D3(BJ) single point in our DFT code, with a search for lower electronic states (144 atoms): 20 s on one H200.", "rev-vdW-DF2 single points on 3 structures in our DFT code, with a search for lower electronic states (148 atoms): 282 s on 16 vCPUs (AMD EPYC).", "RPBE single points on 3 structures in our DFT code, with a search for lower electronic states (148 atoms): 207 s on 16 vCPUs (AMD EPYC).", "HSE06-D3(BJ) single points on 3 structures in our DFT code, with a search for lower electronic states (148 atoms): 72 s on one H200.", "r²SCAN+rVV10 force constants by finite differences in our DFT code, 4 runs (144 to 148 atoms): 320 to 902 s each on 16 vCPUs (AMD EPYC).", "r²SCAN+rVV10 force constants by finite differences in our DFT code (4 atoms): 40 s on 8 vCPUs (AMD EPYC)."]}